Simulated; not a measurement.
{"formula": "BaCrV2O8", "space_group": "P-3m1", "property": "phonon spectrum", "method": {"name": "harmonic phonons by finite displacements in r²SCAN+U", "program": "Our DFT code for the forces and phonopy 4.13 for the interpolation, with our own scripts for the force constants and sums", "known_error": "In our tests of r²SCAN, 11 of 136 crystals with a measured structure had an imaginary mode, and in 7 crystals whose lowest mode was at 20i to 73i cm⁻¹, VASP's lay within 9 cm⁻¹ of it."}, "notes": ["The force constants are from frozen waves at 6 distinct wavevectors, on a superlattice that is at least 10 Å across.", "Its magnetic state has less symmetry than its space group, as has any distortion that comes with it, which can split modes, and where it makes two kinds of one named point, the softer is listed.", "The LO–TO splitting is from Born charges and ε∞ found by perturbation theory in our DFT code with PBEsol+U, on the crystal as relaxed in PBEsol+U, with a U of 2.8 eV on Cr and 2.4 eV on V, so the longitudinal modes and the highest frequency are less sure than the rest.", "The zone's boundary is listed only where a wave doubles the cell.", "The dispersion's lines are in the reciprocal axes of the conventional cell, and run from Γ up to the wave that doubles the primitive cell. A point with * is interpolated, which is least sure for the lowest branches, and can make a real mode imaginary. At ζ = 0 the longitudinal modes have their shift for that direction. The moments make some equivalent directions unlike. Each line is only one of those, and its indices don't say which.", "A negative frequency is an imaginary one.", "The remaining notes are on the crystal's structure and ground state.", "r²SCAN+U can choose the wrong magnetic order, or give one to a crystal that really has none."], "caution": "Some of these results are doubtful; see the notes after them.", "structure": {"cell": {"a": 5.452, "c": 7.039}, "sites": [["Ba", "1a", 0, 0, 0], ["Cr", "1b", 0, 0, 0.5], ["V", "2d", "1/3", "2/3", 0.2662], ["O", "2d", "1/3", "2/3", 0.032], ["O", "6i", 0.1588, 0.8412, 0.3379]], "relaxed_in": "r²SCAN+U (U = 1 eV on Cr and 1 eV on V)", "starting_structure": "a calculated one from the Alexandria database"}, "values": {"has_imaginary_modes": true, "most_imaginary_frequency_cm-1": -228, "most_imaginary_at": "L", "highest_frequency_cm-1": 1002, "optical_frequencies_at_gamma_cm-1": [-59, -56, 60, 60, 97, 100, 137, 175, 178, 178, 186, 222, 248, 285, 288, 304, 317, 335, 336, 406, 406, 415, 435, 436, 440, 562, 601, 724, 726, 862, 943, 947, 965], "frequencies_at_zone_boundary_cm-1": {"L": [-228, -39, 54, 80, 94, 99, 111, 136, 147, 178, 193, 224, 237, 238, 263, 272, 282, 285, 288, 303, 326, 337, 360, 379, 419, 436, 444, 451, 528, 726, 785, 855, 865, 935, 945, 989], "M": [-215, 42, 43, 58, 66, 97, 124, 151, 159, 197, 205, 218, 226, 233, 257, 273, 277, 287, 291, 298, 310, 338, 351, 387, 413, 443, 450, 454, 526, 726, 779, 836, 888, 935, 940, 998], "A": [-133, -55, -30, -6, 67, 67, 83, 98, 113, 130, 135, 186, 212, 212, 226, 230, 293, 296, 296, 313, 336, 337, 399, 399, 409, 442, 443, 495, 560, 599, 725, 726, 940, 954, 958, 965]}, "dispersion_cm-1": {"(ζ, 0, 0)": {"ζ = 0": [-59, -56, 0, 0, 0, 60, 63, 97, 100, 137, 175, 178, 178, 186, 222, 248, 287, 304, 306, 317, 335, 389, 406, 406, 415, 436, 440, 461, 562, 601, 725, 862, 915, 943, 947, 965], "ζ = 1/4*": [-144, 23, 30, 51, 57, 80, 106, 127, 133, 138, 187, 193, 203, 220, 221, 255, 291, 298, 308, 322, 334, 365, 377, 393, 409, 422, 437, 468, 547, 676, 726, 865, 892, 939, 947, 986], "ζ = 1/2": [-215, 42, 43, 58, 66, 97, 124, 151, 159, 197, 205, 218, 226, 233, 257, 273, 277, 287, 291, 298, 310, 338, 351, 387, 413, 443, 450, 454, 526, 726, 779, 836, 888, 935, 940, 998]}, "(ζ, ζ, 0)": {"ζ = 0": [-59, -56, 0, 0, 0, 60, 63, 97, 100, 137, 175, 178, 178, 186, 222, 248, 286, 304, 306, 317, 335, 389, 406, 406, 415, 435, 440, 462, 562, 601, 724, 862, 916, 943, 947, 965], "ζ = 1/3*": [-26, 48, 49, 87, 115, 132, 139, 144, 152, 197, 201, 214, 241, 241, 245, 272, 278, 281, 283, 330, 339, 346, 372, 374, 388, 405, 433, 457, 645, 656, 769, 857, 864, 935, 936, 999], "ζ = 1/2": [-215, 42, 43, 58, 66, 97, 124, 151, 159, 197, 205, 218, 226, 233, 257, 273, 277, 287, 291, 298, 310, 338, 351, 387, 413, 443, 450, 454, 526, 726, 779, 836, 888, 935, 940, 998]}, "(0, 0, ζ)": {"ζ = 0": [-59, -56, 0, 0, 0, 60, 60, 97, 100, 168, 175, 178, 178, 186, 222, 248, 285, 288, 304, 317, 335, 336, 406, 406, 415, 435, 436, 488, 562, 601, 724, 726, 943, 944, 956, 965], "ζ = 1/4*": [-110, -55, -3, 45, 53, 57, 60, 99, 104, 144, 154, 186, 195, 203, 226, 239, 287, 292, 301, 315, 335, 336, 402, 402, 412, 439, 440, 492, 561, 600, 725, 726, 940, 950, 957, 965], "ζ = 1/2": [-133, -55, -30, -6, 67, 67, 83, 98, 113, 130, 135, 186, 212, 212, 226, 230, 293, 296, 296, 313, 336, 337, 399, 399, 409, 442, 443, 495, 560, 599, 725, 726, 940, 954, 958, 965]}}, "density_of_states": {"bin_width_cm-1": 100, "percent_of_modes": [12, 16, 19, 17, 10, 2, 2, 4, 4, 9, 0], "percent_imaginary": 3.4}, "mean_frequency_cm-1": null, "zero_point_energy_meV_per_atom": null, "vibrational_entropy_J_per_K_mol_atoms": null, "isochoric_heat_capacity_J_per_K_mol_atoms": null}, "ground_state": {"method": "r²SCAN+U", "program": "our DFT code", "energy_above_hull_meV_per_atom": 53, "magnetic_order": "antiferromagnetic"}, "notes_on_the_results": {"notes": ["There are imaginary modes at 5 of the 6 wavevectors that were calculated. The lowest calculated mode is 228i cm⁻¹ at L. It has 96% of its kinetic energy on O. O moves furthest. So the crystal would distort at 0 K, unless zero-point motion prevents it. Heat can make such a structure stable, which harmonic phonons can't show.", "The optical frequencies at Γ are without the shift of the longitudinal modes, which takes none above the highest.", "The sums over the modes don't count as values, since they need every mode to be real. With every imaginary mode, which is 3.4% of all, taken as a real one of the same size, the sums over the zone give a mean frequency of 369 cm⁻¹, a zero-point energy of 68.7 meV per atom, and at 298 K an entropy of 22.8 and a heat capacity of 18.8 J/(K·mol of atoms). The lowest gap in the spectrum runs from 495 to 526 cm⁻¹.", "The forces are those of its calculated antiferromagnetic order at 0 K.", "The remaining notes are on the crystal's structure and ground state.", "In our tests on oxides of tetravalent or pentavalent Cr, so narrow a gap in r²SCAN with a U was typically a quarter of HSE06's. So it may be several times too narrow, though the only one that we could set against measurement was too wide."]}, "run_times": {"this_property": ["Our DFT code, r²SCAN+U single point, 101 runs (spin-polarised): from 39 s (24 atoms, 144 k-points) to 4.4 min (48 atoms, 72 k-points) on 16 vCPUs, summing to 3.1 h.", "Our DFT code, PBEsol+U single point, 4 runs (24 atoms, spin-polarised): from 15 s to 27 s (both of those: 36 k-points) on 4 vCPUs (AMD EPYC), summing to 74 s.", "Our DFT code, PBEsol+U single point, 2 runs (24 atoms, spin-polarised): 19 s (120 k-points) and 38 s (192 k-points) on 16 vCPUs (AMD EPYC).", "Our DFT code, PBEsol+U search for the lowest filling of the orbitals, 2 runs (24 atoms, spin-polarised, light settings): 22 s (12 k-points) and 2.2 min (9 k-points) on 4 vCPUs (AMD EPYC).", "Our DFT code, PBEsol+U relaxation (24 atoms, 48 k-points, spin-polarised, 16 steps): 53 s on 16 vCPUs (AMD EPYC).", "Our DFT code, PBEsol+U single point with band energies, 2 runs (24 atoms, 120 k-points, spin-polarised): 23 s (bands at 43 k-points) and 72 s (bands at 112 k-points) on 16 vCPUs (AMD EPYC).", "Our DFT code, PBEsol+U DFPT permittivity and Born charges with their ground state (24 atoms, 120 k-points, further k-points of its own for the field's response, spin-polarised): 4.8 min on 16 vCPUs (AMD EPYC).", "phonopy, phonon spectrum and thermal properties from given force constants (12 atoms): 6 s on 4 vCPUs (AMD EPYC).", "phonopy, phonon density of states from given force constants (12 atoms): 3 s on 4 vCPUs (AMD EPYC).", "phonopy, phonon dispersion from given force constants (12 atoms): 2 s on 4 vCPUs (AMD EPYC).", "Together these used 53 vCPU-hours."]}}